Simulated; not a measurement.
{"formula": "La2AuSi2", "space_group": "C2/m", "property": "Bader charges", "method": {"name": "r²SCAN, with Bader's analysis of the density", "program": "our DFT code", "known_error": "In our tests on over 100 crystals, our DFT code's and VASP's mean charges of an element differed by 0.01 e in the median, and by about 0.3 e at most, in perchlorates, where our DFT code's match a calculation with all the electrons."}, "notes": ["Sites are numbered by element in the order of the structure's list, and are given only where an element's atoms differ by 0.05 e or more.", "A Bader charge is not an oxidation state: in a salt it's usually smaller, and in an alloy it also counts how the atoms share the space.", "Our own script averages the atoms' charges, and gives any maximum of the density on a bond between two like atoms of a non-metal or metalloid to those atoms.", "Electrons between the atoms, as in an electride, count as an atom's unless the density has a maximum there.", "The values leave out spin–orbit coupling.", "The remaining notes are on the crystal's structure and ground state.", "r²SCAN can give a metal moments that are too large, or that the real one lacks, and can choose the wrong order."], "structure": {"cell": {"a": 11.387, "b": 4.38, "c": 11.067, "beta": 117.84}, "sites": [["La", "4i", 0.1109, 0, 0.4097], ["La", "4i", 0.2858, 0, 0.8479], ["Au", "4i", 0.4411, 0, 0.1831], ["Si", "4i", 0.0312, 0, 0.9121], ["Si", "4i", 0.3959, 0, 0.3915]], "relaxed_in": "r²SCAN", "starting_structure": "a calculated one from the Alexandria database"}, "values": {"mean_charges_e": {"La": 1.43, "Au": -1.36, "Si": -0.75}, "charges_of_unlike_sites_e": {"La1": 1.29, "La2": 1.56, "Si1": -0.44, "Si2": -1.05}, "mean_basin_volumes_Å3": {"La": 23.8, "Au": 27.0, "Si": 23.7}}, "ground_state": {"method": "r²SCAN", "program": "our DFT code", "energy_above_hull_meV_per_atom": 29, "magnetic_order": "antiferromagnetic"}, "run_times": {"this_property": ["Our DFT code, r²SCAN single point with Bader charges, 2 runs (20 atoms, 240 k-points, spin-polarised): 6.3 to 9.0 min each on 16 vCPUs (AMD EPYC)."]}}